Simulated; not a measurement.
{"material": "amorphous Hf₀.₆Ho₀.₄O₁.₈ on GaN", "family": "amorphous insulators on GaN and silicon carbide", "design": {"channel": "GaN", "host": "Hf", "guest": "Ho", "share": 0.4, "nitrogen": 0}, "what": "one periodic stack of partly crystallised Hf₀.₆Ho₀.₄O₁.₈ and GaN(0001), with two interfaces", "formula": "Ga120Hf21Ho14H18N120O72", "method": "Quenched from the melt with the learned potential PET-MAD, and partly relaxed in r²SCAN (our DFT code) with the channel's inner planes held. The barriers use this stack's line-up, HSE06 edges for the channel, and dielectric-dependent PBE0 edges for the vibrating glass. The channel is two mirrored halves, whose backs are capped with hydrogen and face each other across a gap.", "check_against_measurements": {"summary": "Barriers for holes were compared with 18 photoemission values from three groups, mostly of simple oxides on GaN. A change of insulator within one group's values was 0.63 eV off, against 1.03 eV for predicting no change, but among the metal oxides alone it was hardly better than predicting no change. Barriers for electrons failed the same check (1.6 eV off, no better than no change), and oxynitrides, the interface's own dipole and the other properties are unchecked.", "properties": {"barrier for holes": {"bar": "missed, with an error in a change of 0.63 eV, where 0.5 was allowed and predicting no change gives 1.03", "least_change_taken_as_resolved": "0.65 eV"}}, "failed": {"barrier for electrons": "an error in a change of 1.63 eV, against a bar of 0.50 and 1.60 for predicting no change"}}, "known_limit": "Against 12 measured cases on GaN and SiC, ten of this method's conduction edges were within about 0.8 eV, as often high as low. MgO's was about 3 eV too low, and that of an oxide of Al and Ti 1.5 eV too high. So a change in the barrier for electrons between insulators was no better than predicting none. Where our DFT code holds a lanthanide's 4f shell in the core, it uses pslibrary's PAW files with an added f projector. That projector was set by agreement with VASP, so a repeat in VASP isn't wholly independent.", "caveats": ["The learned potential treated Ho as Y. DFT has Ho with its 4f shell in the core, so the edges leave out any 4f levels.", "By our own rule, a cell is partly crystallised if its cations' strongest Bragg peak is over half a perfect crystal's. Glassy ones have 0.15 to 0.4 of it, and some lie between.", "The hybrid's gaps of these glasses can miss those of real films by about 2 eV either way. Silica's is 9.9 eV against a measured 8.9 (Afanas'ev and Stesmans, 2000), and MgO's barriers on GaN are 2.3 eV for holes and 0.1 for electrons, against a measured 1.2 and 2.8 (Supardan and colleagues, 2019)."], "against_photoemission": "This very pair wasn't compared. In the check's HfO₂ on GaN, the barrier for holes is 0.31 eV above the median of 2 series of measurements (whose values span 1.3 eV). This design may miss by another amount.", "quench_ps": 13.8, "partly_crystallised": true, "strongest_bragg_peak_of_the_cations": 0.591, "barriers_ev": {"electrons": 1.992, "holes": 0.845}, "r2scan_gap_at_one_k_point_ev": 2.211, "largest_force_left_ev_angstrom": 0.553, "structure_from_learned_potential": {"lattice_angstrom": [[9.567, 5.524, 0.0], [-9.567, 5.524, 0.0], [0.0, 0.0, 44.748]], "sites_fractional": [["Ga", 0.0018, 0.4951, 0.6273], ["Ga", 0.1688, 0.8359, 0.6281], ["Ga", 0.994, 0.9912, 0.6266], ["Ga", 0.1669, 0.3316, 0.6267], ["Ga", 0.3354, 0.6712, 0.6285], ["Ga", 0.3228, 0.1578, 0.6299], ["Ga", 0.4987, 0.5013, 0.6197], ["Ga", 0.6673, 0.8333, 0.6273], ["Ga", 0.4943, 0.0018, 0.63], ["Ga", 0.6661, 0.3322, 0.619], ["Ga", 0.8375, 0.6682, 0.6281], ["Ga", 0.8321, 0.1619, 0.6257], ["N", 0.1663, 0.6647, 0.6134], ["N", 0.3336, 0.0023, 0.6125], ["N", 0.1628, 0.1625, 0.6129], ["N", 0.3329, 0.5024, 0.6121], ["N", 0.5015, 0.8381, 0.6138], ["N", 0.4949, 0.3297, 0.6145], ["N", 0.6685, 0.6653, 0.6125], ["N", 0.8307, 0.9963, 0.6116], ["N", 0.6626, 0.1638, 0.6125], ["N", 0.8342, 0.4992, 0.6129], ["N", 0.0007, 0.8297, 0.6118], ["N", 0.9998, 0.33, 0.6121], ["Ga", 0.167, 0.6672, 0.5697], ["Ga", 0.3334, 0.9999, 0.5695], ["Ga", 0.1658, 0.1655, 0.5695], ["Ga", 0.3311, 0.5008, 0.5682], ["Ga", 0.5001, 0.8343, 0.5699], ["Ga", 0.4971, 0.3308, 0.5678], ["Ga", 0.6692, 0.6689, 0.5683], ["Ga", 0.8335, 0.9994, 0.5686], ["Ga", 0.6656, 0.1633, 0.5683], ["Ga", 0.8361, 0.5024, 0.5684], ["Ga", 0.0012, 0.8336, 0.5689], ["Ga", 0.0001, 0.333, 0.5688], ["N", 0.0, 0.5, 0.5547], ["N", 0.1667, 0.8333, 0.5547], ["N", 0.0, 0.0, 0.5547], ["N", 0.1667, 0.3333, 0.5547], ["N", 0.3333, 0.6667, 0.5547], ["N", 0.3333, 0.1667, 0.5547], ["N", 0.5, 0.5, 0.5547], ["N", 0.6667, 0.8333, 0.5547], ["N", 0.5, 0.0, 0.5547], ["N", 0.6667, 0.3333, 0.5547], ["N", 0.8333, 0.6667, 0.5547], ["N", 0.8333, 0.1667, 0.5547], ["Ga", 0.0, 0.5, 0.5109], ["Ga", 0.1667, 0.8333, 0.5109], ["Ga", 0.0, 0.0, 0.5109], ["Ga", 0.1667, 0.3333, 0.5109], ["Ga", 0.3333, 0.6667, 0.5109], ["Ga", 0.3333, 0.1667, 0.5109], ["Ga", 0.5, 0.5, 0.5109], ["Ga", 0.6667, 0.8333, 0.5109], ["Ga", 0.5, 0.0, 0.5109], ["Ga", 0.6667, 0.3333, 0.5109], ["Ga", 0.8333, 0.6667, 0.5109], ["Ga", 0.8333, 0.1667, 0.5109], ["N", 0.1667, 0.6667, 0.4966], ["N", 0.3333, 1.0, 0.4966], ["N", 0.1667, 0.1667, 0.4966], ["N", 0.3333, 0.5, 0.4966], ["N", 0.5, 0.8333, 0.4966], ["N", 0.5, 0.3333, 0.4966], ["N", 0.6667, 0.6667, 0.4966], ["N", 0.8333, 1.0, 0.4966], ["N", 0.6667, 0.1667, 0.4966], ["N", 0.8333, 0.5, 0.4966], ["N", 0.0, 0.8333, 0.4966], ["N", 1.0, 0.3333, 0.4966], ["Ga", 0.1667, 0.6667, 0.4529], ["Ga", 0.3333, 1.0, 0.4529], ["Ga", 0.1667, 0.1667, 0.4529], ["Ga", 0.3333, 0.5, 0.4529], ["Ga", 0.5, 0.8333, 0.4529], ["Ga", 0.5, 0.3333, 0.4529], ["Ga", 0.6667, 0.6667, 0.4529], ["Ga", 0.8333, 1.0, 0.4529], ["Ga", 0.6667, 0.1667, 0.4529], ["Ga", 0.8333, 0.5, 0.4529], ["Ga", 0.0, 0.8333, 0.4529], ["Ga", 1.0, 0.3333, 0.4529], ["N", 0.0, 0.5, 0.4386], ["N", 0.1667, 0.8333, 0.4386], ["N", 0.0, 0.0, 0.4386], ["N", 0.1667, 0.3333, 0.4386], ["N", 0.3333, 0.6667, 0.4386], ["N", 0.3333, 0.1667, 0.4386], ["N", 0.5, 0.5, 0.4386], ["N", 0.6667, 0.8333, 0.4386], ["N", 0.5, 0.0, 0.4386], ["N", 0.6667, 0.3333, 0.4386], ["N", 0.8333, 0.6667, 0.4386], ["N", 0.8333, 0.1667, 0.4386], ["Ga", 0.0, 0.5, 0.3949], ["Ga", 0.1667, 0.8333, 0.3949], ["Ga", 0.0, 0.0, 0.3949], ["Ga", 0.1667, 0.3333, 0.3949], ["Ga", 0.3333, 0.6667, 0.3949], ["Ga", 0.3333, 0.1667, 0.3949], ["Ga", 0.5, 0.5, 0.3949], ["Ga", 0.6667, 0.8333, 0.3949], ["Ga", 0.5, 0.0, 0.3949], ["Ga", 0.6667, 0.3333, 0.3949], ["Ga", 0.8333, 0.6667, 0.3949], ["Ga", 0.8333, 0.1667, 0.3949], ["N", 0.1667, 0.6667, 0.3805], ["N", 0.3333, 1.0, 0.3805], ["N", 0.1667, 0.1667, 0.3805], ["N", 0.3333, 0.5, 0.3805], ["N", 0.5, 0.8333, 0.3805], ["N", 0.5, 0.3333, 0.3805], ["N", 0.6667, 0.6667, 0.3805], ["N", 0.8333, 1.0, 0.3805], ["N", 0.6667, 0.1667, 0.3805], ["N", 0.8333, 0.5, 0.3805], ["N", 0.0, 0.8333, 0.3805], ["N", 1.0, 0.3333, 0.3805], ["H", 0.3333, 1.0, 0.3578], ["H", 0.1667, 0.1667, 0.3578], ["H", 0.3333, 0.5, 0.3578], ["H", 0.5, 0.8333, 0.3578], ["H", 0.6667, 0.6667, 0.3578], ["H", 0.6667, 0.1667, 0.3578], ["H", 0.8333, 0.5, 0.3578], ["H", 0.0, 0.8333, 0.3578], ["H", 1.0, 0.3333, 0.3578], ["Ga", 0.9988, 0.498, 0.999], ["Ga", 0.1733, 0.8273, 0.0033], ["Ga", 0.998, 0.0043, 0.0036], ["Ga", 0.1731, 0.3361, 0.9988], ["Ga", 0.337, 0.6677, 0.0024], ["Ga", 0.3214, 0.1503, 0.9986], ["Ga", 0.5051, 0.5042, 0.0005], ["Ga", 0.6658, 0.8326, 0.9998], ["Ga", 0.5046, 0.9984, 0.0005], ["Ga", 0.6526, 0.3277, 0.995], ["Ga", 0.8409, 0.673, 0.9985], ["Ga", 0.8318, 0.1708, 0.999], ["N", 0.1655, 0.6587, 0.016], ["N", 0.338, 0.9979, 0.015], ["N", 0.1671, 0.1691, 0.0148], ["N", 0.3375, 0.5006, 0.0149], ["N", 0.5026, 0.832, 0.0158], ["N", 0.4899, 0.327, 0.0127], ["N", 0.6727, 0.6696, 0.0142], ["N", 0.829, 0.0019, 0.0145], ["N", 0.6674, 0.1722, 0.0135], ["N", 0.8278, 0.4969, 0.011], ["N", 0.0059, 0.8375, 0.0148], ["N", 0.0025, 0.3321, 0.0132], ["Ga", 0.1662, 0.6648, 0.0589], ["Ga", 0.3347, 0.0007, 0.0584], ["Ga", 0.168, 0.1682, 0.0582], ["Ga", 0.3339, 0.4996, 0.0582], ["Ga", 0.5007, 0.8334, 0.0587], ["Ga", 0.499, 0.332, 0.0568], ["Ga", 0.6677, 0.6673, 0.0578], ["Ga", 0.8318, 0.0004, 0.0581], ["Ga", 0.6671, 0.1684, 0.0572], ["Ga", 0.8317, 0.4988, 0.0563], ["Ga", 0.0002, 0.8332, 0.0583], ["Ga", 0.0006, 0.333, 0.0572], ["N", 0.0, 0.5, 0.0723], ["N", 0.1667, 0.8333, 0.0723], ["N", 0.0, 0.0, 0.0723], ["N", 0.1667, 0.3333, 0.0723], ["N", 0.3333, 0.6667, 0.0723], ["N", 0.3333, 0.1667, 0.0723], ["N", 0.5, 0.5, 0.0723], ["N", 0.6667, 0.8333, 0.0723], ["N", 0.5, 0.0, 0.0723], ["N", 0.6667, 0.3333, 0.0723], ["N", 0.8333, 0.6667, 0.0723], ["N", 0.8333, 0.1667, 0.0723], ["Ga", 0.0, 0.5, 0.1161], ["Ga", 0.1667, 0.8333, 0.1161], ["Ga", 0.0, 0.0, 0.1161], ["Ga", 0.1667, 0.3333, 0.1161], ["Ga", 0.3333, 0.6667, 0.1161], ["Ga", 0.3333, 0.1667, 0.1161], ["Ga", 0.5, 0.5, 0.1161], ["Ga", 0.6667, 0.8333, 0.1161], ["Ga", 0.5, 0.0, 0.1161], ["Ga", 0.6667, 0.3333, 0.1161], ["Ga", 0.8333, 0.6667, 0.1161], ["Ga", 0.8333, 0.1667, 0.1161], ["N", 0.1667, 0.6667, 0.1304], ["N", 0.3333, 1.0, 0.1304], ["N", 0.1667, 0.1667, 0.1304], ["N", 0.3333, 0.5, 0.1304], ["N", 0.5, 0.8333, 0.1304], ["N", 0.5, 0.3333, 0.1304], ["N", 0.6667, 0.6667, 0.1304], ["N", 0.8333, 1.0, 0.1304], ["N", 0.6667, 0.1667, 0.1304], ["N", 0.8333, 0.5, 0.1304], ["N", 0.0, 0.8333, 0.1304], ["N", 1.0, 0.3333, 0.1304], ["Ga", 0.1667, 0.6667, 0.1741], ["Ga", 0.3333, 1.0, 0.1741], ["Ga", 0.1667, 0.1667, 0.1741], ["Ga", 0.3333, 0.5, 0.1741], ["Ga", 0.5, 0.8333, 0.1741], ["Ga", 0.5, 0.3333, 0.1741], ["Ga", 0.6667, 0.6667, 0.1741], ["Ga", 0.8333, 1.0, 0.1741], ["Ga", 0.6667, 0.1667, 0.1741], ["Ga", 0.8333, 0.5, 0.1741], ["Ga", 0.0, 0.8333, 0.1741], ["Ga", 1.0, 0.3333, 0.1741], ["N", 0.0, 0.5, 0.1884], ["N", 0.1667, 0.8333, 0.1884], ["N", 0.0, 0.0, 0.1884], ["N", 0.1667, 0.3333, 0.1884], ["N", 0.3333, 0.6667, 0.1884], ["N", 0.3333, 0.1667, 0.1884], ["N", 0.5, 0.5, 0.1884], ["N", 0.6667, 0.8333, 0.1884], ["N", 0.5, 0.0, 0.1884], ["N", 0.6667, 0.3333, 0.1884], ["N", 0.8333, 0.6667, 0.1884], ["N", 0.8333, 0.1667, 0.1884], ["Ga", 0.0, 0.5, 0.2322], ["Ga", 0.1667, 0.8333, 0.2322], ["Ga", 0.0, 0.0, 0.2322], ["Ga", 0.1667, 0.3333, 0.2322], ["Ga", 0.3333, 0.6667, 0.2322], ["Ga", 0.3333, 0.1667, 0.2322], ["Ga", 0.5, 0.5, 0.2322], ["Ga", 0.6667, 0.8333, 0.2322], ["Ga", 0.5, 0.0, 0.2322], ["Ga", 0.6667, 0.3333, 0.2322], ["Ga", 0.8333, 0.6667, 0.2322], ["Ga", 0.8333, 0.1667, 0.2322], ["N", 0.1667, 0.6667, 0.2465], ["N", 0.3333, 1.0, 0.2465], ["N", 0.1667, 0.1667, 0.2465], ["N", 0.3333, 0.5, 0.2465], ["N", 0.5, 0.8333, 0.2465], ["N", 0.5, 0.3333, 0.2465], ["N", 0.6667, 0.6667, 0.2465], ["N", 0.8333, 1.0, 0.2465], ["N", 0.6667, 0.1667, 0.2465], ["N", 0.8333, 0.5, 0.2465], ["N", 0.0, 0.8333, 0.2465], ["N", 1.0, 0.3333, 0.2465], ["H", 0.3333, 1.0, 0.2693], ["H", 0.1667, 0.1667, 0.2693], ["H", 0.3333, 0.5, 0.2693], ["H", 0.5, 0.8333, 0.2693], ["H", 0.6667, 0.6667, 0.2693], ["H", 0.6667, 0.1667, 0.2693], ["H", 0.8333, 0.5, 0.2693], ["H", 0.0, 0.8333, 0.2693], ["H", 1.0, 0.3333, 0.2693], ["O", 0.8337, 0.6949, 0.7812], ["O", 0.9293, 0.1093, 0.8971], ["Ho", 0.1133, 0.1463, 0.6934], ["O", 0.36, 0.3682, 0.8931], ["Ho", 0.574, 0.1272, 0.7609], ["O", 0.2539, 0.5885, 0.8434], ["O", 0.5915, 0.2895, 0.9551], ["O", 0.3655, 0.4438, 0.7313], ["O", 0.1972, 0.8528, 0.7258], ["O", 0.4538, 0.9821, 0.9091], ["O", 0.673, 0.8326, 0.9575], ["Hf", 0.8225, 0.0353, 0.7502], ["O", 0.975, 0.2366, 0.7748], ["O", 0.7363, 0.5648, 0.902], ["Ho", 0.6461, 0.162, 0.927], ["Ho", 0.053, 0.6001, 0.8187], ["O", 0.6576, 0.9773, 0.7763], ["Ho", 0.6693, 0.5891, 0.8177], ["O", 0.1922, 0.3417, 0.6667], ["Hf", 0.597, 0.9715, 0.8171], ["O", 0.1369, 0.0387, 0.8059], ["O", 0.923, 0.7355, 0.7256], ["Hf", 0.0066, 0.4217, 0.7566], ["O", 0.6786, 0.8405, 0.7277], ["O", 0.3439, 0.0619, 0.8526], ["O", 0.187, 0.8479, 0.6681], ["Hf", 0.8122, 0.8047, 0.6968], ["O", 0.1358, 0.5929, 0.7288], ["O", 0.8239, 0.1654, 0.9569], ["Hf", 0.4848, 0.8296, 0.9302], ["O", 0.8482, 0.5539, 0.8399], ["Hf", 0.3556, 0.5506, 0.8797], ["Ho", 0.9062, 0.718, 0.8752], ["Hf", 0.871, 0.3009, 0.6961], ["O", 0.9487, 0.3778, 0.8368], ["O", 0.1412, 0.426, 0.8968], ["Hf", 0.033, 0.1475, 0.8086], ["O", 0.9919, 0.0124, 0.9618], ["Ho", 0.3892, 0.3172, 0.9384], ["Hf", 0.7437, 0.3371, 0.8446], ["O", 0.3499, 0.6728, 0.9611], ["Ho", 0.359, 0.2743, 0.8479], ["O", 0.9381, 0.9877, 0.7223], ["O", 0.6732, 0.9667, 0.9095], ["Hf", 0.6886, 0.6616, 0.9311], ["O", 0.2168, 0.3693, 0.9573], ["O", 0.4468, 0.9461, 0.7326], ["Ho", 0.0366, 0.6762, 0.6948], ["Hf", 0.3436, 0.0344, 0.7029], ["Hf", 0.9862, 0.2778, 0.8708], ["O", 0.5876, 0.4657, 0.7689], ["O", 0.4438, 0.5156, 0.8426], ["Hf", 0.7633, 0.9246, 0.8711], ["O", 0.0973, 0.8598, 0.9037], ["O", 0.8882, 0.4738, 0.7793], ["O", 0.6706, 0.8154, 0.6679], ["Ho", 0.277, 0.8692, 0.8823], ["O", 0.8334, 0.846, 0.9078], ["O", 0.8711, 0.7224, 0.9579], ["Hf", 0.281, 0.7715, 0.7532], ["O", 0.3985, 0.1255, 0.7863], ["O", 0.1468, 0.7939, 0.7831], ["O", 0.5315, 0.9814, 0.9613], ["O", 0.1731, 0.8109, 0.9628], ["Ho", 0.0322, 0.8947, 0.7604], ["O", 0.0213, 0.4941, 0.9583], ["Hf", 0.8429, 0.0146, 0.9365], ["O", 0.2143, 0.0974, 0.7294], ["O", 0.9075, 0.9789, 0.7825], ["O", 0.8124, 0.1563, 0.6657], ["O", 0.7593, 0.1648, 0.7302], ["Hf", 0.1836, 0.5193, 0.9384], ["O", 0.403, 0.6944, 0.7304], ["O", 0.9917, 0.4768, 0.6683], ["O", 0.6546, 0.1706, 0.8163], ["Hf", 0.3215, 0.5232, 0.8085], ["O", 0.2657, 0.1054, 0.9577], ["Hf", 0.5338, 0.6246, 0.745], ["O", 0.8519, 0.6752, 0.6684], ["O", 0.8605, 0.448, 0.7224], ["O", 0.0366, 0.3167, 0.7165], ["O", 0.1305, 0.7908, 0.8442], ["O", 0.6687, 0.6062, 0.718], ["Ho", 0.527, 0.8604, 0.6956], ["O", 0.7746, 0.2653, 0.8831], ["O", 0.2998, 0.6908, 0.9053], ["O", 0.1798, 0.5524, 0.7825], ["Ho", 0.2484, 0.5066, 0.7011], ["O", 0.4832, 0.0118, 0.6711], ["O", 0.1289, 0.2525, 0.848], ["Ho", 0.3723, 0.2722, 0.7573], ["O", 0.4905, 0.2026, 0.7261], ["O", 0.5059, 0.6477, 0.7893], ["Hf", 0.268, 0.9645, 0.8134], ["O", 0.8551, 0.0762, 0.8385], ["O", 0.5359, 0.5165, 0.9592], ["Hf", 0.0778, 0.896, 0.9453], ["O", 0.3016, 0.1439, 0.6705], ["O", 0.5799, 0.3688, 0.8373], ["O", 0.5236, 0.6708, 0.9072], ["O", 0.3572, 0.6776, 0.669], ["O", 0.5755, 0.8631, 0.8535], ["O", 0.2611, 0.324, 0.7974], ["Hf", 0.7815, 0.554, 0.7495], ["O", 0.7818, 0.7769, 0.8485], ["O", 0.9697, 0.9677, 0.6668], ["O", 0.4043, 0.8874, 0.7997]]}, "structure_after_r2scan": {"lattice_angstrom": [[9.567, 5.524, 0.0], [-9.567, 5.524, 0.0], [0.0, 0.0, 44.748]], "sites_fractional": [["Ga", 0.0004, 0.494, 0.6281], ["Ga", 0.1678, 0.835, 0.6284], ["Ga", 0.9934, 0.9915, 0.6271], ["Ga", 0.1661, 0.3322, 0.6274], ["Ga", 0.3348, 0.6707, 0.6295], ["Ga", 0.3216, 0.1577, 0.6301], ["Ga", 0.4989, 0.5018, 0.6206], ["Ga", 0.6662, 0.8342, 0.6278], ["Ga", 0.4935, 0.0012, 0.6303], ["Ga", 0.6664, 0.3323, 0.62], ["Ga", 0.8369, 0.669, 0.6284], ["Ga", 0.8315, 0.1625, 0.6262], ["N", 0.1656, 0.6638, 0.6138], ["N", 0.3328, 0.0019, 0.6128], ["N", 0.1622, 0.1634, 0.613], ["N", 0.333, 0.5025, 0.6126], ["N", 0.5001, 0.8375, 0.614], ["N", 0.495, 0.33, 0.6145], ["N", 0.668, 0.6665, 0.6128], ["N", 0.83, 0.9969, 0.6119], ["N", 0.662, 0.1637, 0.6127], ["N", 0.834, 0.4998, 0.6131], ["N", 0.0006, 0.8306, 0.6119], ["N", 0.999, 0.3303, 0.6123], ["Ga", 0.167, 0.667, 0.5701], ["Ga", 0.3332, 0.9998, 0.5698], ["Ga", 0.1655, 0.1656, 0.5697], ["Ga", 0.331, 0.5008, 0.5687], ["Ga", 0.4998, 0.8342, 0.5702], ["Ga", 0.4971, 0.3308, 0.5682], ["Ga", 0.6691, 0.669, 0.5687], ["Ga", 0.8334, 0.9994, 0.569], ["Ga", 0.6654, 0.1632, 0.5687], ["Ga", 0.836, 0.5024, 0.5688], ["Ga", 0.0013, 0.8338, 0.5692], ["Ga", 0.0001, 0.3331, 0.5692], ["N", 0.0, 0.5, 0.5547], ["N", 0.1667, 0.8333, 0.5547], ["N", 0.0, 0.0, 0.5547], ["N", 0.1667, 0.3333, 0.5547], ["N", 0.3333, 0.6667, 0.5547], ["N", 0.3333, 0.1667, 0.5547], ["N", 0.5, 0.5, 0.5547], ["N", 0.6667, 0.8333, 0.5547], ["N", 0.5, 0.0, 0.5547], ["N", 0.6667, 0.3333, 0.5547], ["N", 0.8333, 0.6667, 0.5547], ["N", 0.8333, 0.1667, 0.5547], ["Ga", 0.0, 0.5, 0.5109], ["Ga", 0.1667, 0.8333, 0.5109], ["Ga", 0.0, 0.0, 0.5109], ["Ga", 0.1667, 0.3333, 0.5109], ["Ga", 0.3333, 0.6667, 0.5109], ["Ga", 0.3333, 0.1667, 0.5109], ["Ga", 0.5, 0.5, 0.5109], ["Ga", 0.6667, 0.8333, 0.5109], ["Ga", 0.5, 0.0, 0.5109], ["Ga", 0.6667, 0.3333, 0.5109], ["Ga", 0.8333, 0.6667, 0.5109], ["Ga", 0.8333, 0.1667, 0.5109], ["N", 0.1667, 0.6667, 0.4966], ["N", 0.3333, 1.0, 0.4966], ["N", 0.1667, 0.1667, 0.4966], ["N", 0.3333, 0.5, 0.4966], ["N", 0.5, 0.8333, 0.4966], ["N", 0.5, 0.3333, 0.4966], ["N", 0.6667, 0.6667, 0.4966], ["N", 0.8333, 1.0, 0.4966], ["N", 0.6667, 0.1667, 0.4966], ["N", 0.8333, 0.5, 0.4966], ["N", 0.0, 0.8333, 0.4966], ["N", 1.0, 0.3333, 0.4966], ["Ga", 0.1667, 0.6667, 0.4529], ["Ga", 0.3333, 1.0, 0.4529], ["Ga", 0.1667, 0.1667, 0.4529], ["Ga", 0.3333, 0.5, 0.4529], ["Ga", 0.5, 0.8333, 0.4529], ["Ga", 0.5, 0.3333, 0.4529], ["Ga", 0.6667, 0.6667, 0.4529], ["Ga", 0.8333, 1.0, 0.4529], ["Ga", 0.6667, 0.1667, 0.4529], ["Ga", 0.8333, 0.5, 0.4529], ["Ga", 0.0, 0.8333, 0.4529], ["Ga", 1.0, 0.3333, 0.4529], ["N", 0.0, 0.5, 0.4386], ["N", 0.1667, 0.8333, 0.4386], ["N", 0.0, 0.0, 0.4386], ["N", 0.1667, 0.3333, 0.4386], ["N", 0.3333, 0.6667, 0.4386], ["N", 0.3333, 0.1667, 0.4386], ["N", 0.5, 0.5, 0.4386], ["N", 0.6667, 0.8333, 0.4386], ["N", 0.5, 0.0, 0.4386], ["N", 0.6667, 0.3333, 0.4386], ["N", 0.8333, 0.6667, 0.4386], ["N", 0.8333, 0.1667, 0.4386], ["Ga", 0.0, 0.5, 0.3949], ["Ga", 0.1667, 0.8333, 0.3949], ["Ga", 0.0, 0.0, 0.3949], ["Ga", 0.1667, 0.3333, 0.3949], ["Ga", 0.3333, 0.6667, 0.3949], ["Ga", 0.3333, 0.1667, 0.3949], ["Ga", 0.5, 0.5, 0.3949], ["Ga", 0.6667, 0.8333, 0.3949], ["Ga", 0.5, 0.0, 0.3949], ["Ga", 0.6667, 0.3333, 0.3949], ["Ga", 0.8333, 0.6667, 0.3949], ["Ga", 0.8333, 0.1667, 0.3949], ["N", 0.1667, 0.6667, 0.3805], ["N", 0.3333, 1.0, 0.3805], ["N", 0.1667, 0.1667, 0.3805], ["N", 0.3333, 0.5, 0.3805], ["N", 0.5, 0.8333, 0.3805], ["N", 0.5, 0.3333, 0.3805], ["N", 0.6667, 0.6667, 0.3805], ["N", 0.8333, 1.0, 0.3805], ["N", 0.6667, 0.1667, 0.3805], ["N", 0.8333, 0.5, 0.3805], ["N", 0.0, 0.8333, 0.3805], ["N", 1.0, 0.3333, 0.3805], ["H", 0.3333, 1.0, 0.3578], ["H", 0.1667, 0.1667, 0.3578], ["H", 0.3333, 0.5, 0.3578], ["H", 0.5, 0.8333, 0.3578], ["H", 0.6667, 0.6667, 0.3578], ["H", 0.6667, 0.1667, 0.3578], ["H", 0.8333, 0.5, 0.3578], ["H", 0.0, 0.8333, 0.3578], ["H", 1.0, 0.3333, 0.3578], ["Ga", 0.9998, 0.4984, 0.9993], ["Ga", 0.1734, 0.8275, 0.0032], ["Ga", 0.9991, 0.004, 0.003], ["Ga", 0.1749, 0.3364, 0.9993], ["Ga", 0.3386, 0.6686, 0.0027], ["Ga", 0.3227, 0.1501, 0.9986], ["Ga", 0.5072, 0.5051, 0.0], ["Ga", 0.6674, 0.8332, 0.9992], ["Ga", 0.5057, 0.9984, 0.0001], ["Ga", 0.6531, 0.3264, 0.9947], ["Ga", 0.842, 0.674, 0.9979], ["Ga", 0.8323, 0.1707, 0.9989], ["N", 0.1667, 0.6594, 0.016], ["N", 0.3389, 0.9976, 0.0149], ["N", 0.1678, 0.1684, 0.0148], ["N", 0.3395, 0.5015, 0.015], ["N", 0.5047, 0.8331, 0.0157], ["N", 0.491, 0.3276, 0.0125], ["N", 0.6743, 0.6705, 0.014], ["N", 0.8304, 0.0022, 0.0143], ["N", 0.6681, 0.172, 0.0135], ["N", 0.8286, 0.4976, 0.0108], ["N", 0.0063, 0.8374, 0.0148], ["N", 0.0037, 0.3322, 0.0133], ["Ga", 0.1663, 0.6649, 0.0588], ["Ga", 0.3349, 0.0006, 0.0582], ["Ga", 0.1678, 0.1679, 0.0581], ["Ga", 0.3343, 0.4998, 0.0581], ["Ga", 0.5011, 0.8337, 0.0585], ["Ga", 0.4989, 0.3321, 0.0567], ["Ga", 0.6679, 0.6675, 0.0576], ["Ga", 0.8319, 0.0004, 0.0579], ["Ga", 0.6672, 0.1683, 0.0571], ["Ga", 0.8316, 0.4989, 0.0562], ["Ga", 0.0001, 0.8332, 0.0582], ["Ga", 0.0006, 0.3329, 0.0572], ["N", 0.0, 0.5, 0.0723], ["N", 0.1667, 0.8333, 0.0723], ["N", 0.0, 0.0, 0.0723], ["N", 0.1667, 0.3333, 0.0723], ["N", 0.3333, 0.6667, 0.0723], ["N", 0.3333, 0.1667, 0.0723], ["N", 0.5, 0.5, 0.0723], ["N", 0.6667, 0.8333, 0.0723], ["N", 0.5, 0.0, 0.0723], ["N", 0.6667, 0.3333, 0.0723], ["N", 0.8333, 0.6667, 0.0723], ["N", 0.8333, 0.1667, 0.0723], ["Ga", 0.0, 0.5, 0.1161], ["Ga", 0.1667, 0.8333, 0.1161], ["Ga", 0.0, 0.0, 0.1161], ["Ga", 0.1667, 0.3333, 0.1161], ["Ga", 0.3333, 0.6667, 0.1161], ["Ga", 0.3333, 0.1667, 0.1161], ["Ga", 0.5, 0.5, 0.1161], ["Ga", 0.6667, 0.8333, 0.1161], ["Ga", 0.5, 0.0, 0.1161], ["Ga", 0.6667, 0.3333, 0.1161], ["Ga", 0.8333, 0.6667, 0.1161], ["Ga", 0.8333, 0.1667, 0.1161], ["N", 0.1667, 0.6667, 0.1304], ["N", 0.3333, 1.0, 0.1304], ["N", 0.1667, 0.1667, 0.1304], ["N", 0.3333, 0.5, 0.1304], ["N", 0.5, 0.8333, 0.1304], ["N", 0.5, 0.3333, 0.1304], ["N", 0.6667, 0.6667, 0.1304], ["N", 0.8333, 1.0, 0.1304], ["N", 0.6667, 0.1667, 0.1304], ["N", 0.8333, 0.5, 0.1304], ["N", 0.0, 0.8333, 0.1304], ["N", 1.0, 0.3333, 0.1304], ["Ga", 0.1667, 0.6667, 0.1741], ["Ga", 0.3333, 1.0, 0.1741], ["Ga", 0.1667, 0.1667, 0.1741], ["Ga", 0.3333, 0.5, 0.1741], ["Ga", 0.5, 0.8333, 0.1741], ["Ga", 0.5, 0.3333, 0.1741], ["Ga", 0.6667, 0.6667, 0.1741], ["Ga", 0.8333, 1.0, 0.1741], ["Ga", 0.6667, 0.1667, 0.1741], ["Ga", 0.8333, 0.5, 0.1741], ["Ga", 0.0, 0.8333, 0.1741], ["Ga", 1.0, 0.3333, 0.1741], ["N", 0.0, 0.5, 0.1884], ["N", 0.1667, 0.8333, 0.1884], ["N", 0.0, 0.0, 0.1884], ["N", 0.1667, 0.3333, 0.1884], ["N", 0.3333, 0.6667, 0.1884], ["N", 0.3333, 0.1667, 0.1884], ["N", 0.5, 0.5, 0.1884], ["N", 0.6667, 0.8333, 0.1884], ["N", 0.5, 0.0, 0.1884], ["N", 0.6667, 0.3333, 0.1884], ["N", 0.8333, 0.6667, 0.1884], ["N", 0.8333, 0.1667, 0.1884], ["Ga", 0.0, 0.5, 0.2322], ["Ga", 0.1667, 0.8333, 0.2322], ["Ga", 0.0, 0.0, 0.2322], ["Ga", 0.1667, 0.3333, 0.2322], ["Ga", 0.3333, 0.6667, 0.2322], ["Ga", 0.3333, 0.1667, 0.2322], ["Ga", 0.5, 0.5, 0.2322], ["Ga", 0.6667, 0.8333, 0.2322], ["Ga", 0.5, 0.0, 0.2322], ["Ga", 0.6667, 0.3333, 0.2322], ["Ga", 0.8333, 0.6667, 0.2322], ["Ga", 0.8333, 0.1667, 0.2322], ["N", 0.1667, 0.6667, 0.2465], ["N", 0.3333, 1.0, 0.2465], ["N", 0.1667, 0.1667, 0.2465], ["N", 0.3333, 0.5, 0.2465], ["N", 0.5, 0.8333, 0.2465], ["N", 0.5, 0.3333, 0.2465], ["N", 0.6667, 0.6667, 0.2465], ["N", 0.8333, 1.0, 0.2465], ["N", 0.6667, 0.1667, 0.2465], ["N", 0.8333, 0.5, 0.2465], ["N", 0.0, 0.8333, 0.2465], ["N", 1.0, 0.3333, 0.2465], ["H", 0.3333, 1.0, 0.2693], ["H", 0.1667, 0.1667, 0.2693], ["H", 0.3333, 0.5, 0.2693], ["H", 0.5, 0.8333, 0.2693], ["H", 0.6667, 0.6667, 0.2693], ["H", 0.6667, 0.1667, 0.2693], ["H", 0.8333, 0.5, 0.2693], ["H", 0.0, 0.8333, 0.2693], ["H", 1.0, 0.3333, 0.2693], ["O", 0.818, 0.703, 0.7796], ["O", 0.9371, 0.1221, 0.8976], ["Ho", 0.1057, 0.148, 0.6936], ["O", 0.3566, 0.3546, 0.8936], ["Ho", 0.5653, 0.1258, 0.7604], ["O", 0.2694, 0.6157, 0.8454], ["O", 0.5906, 0.2838, 0.9552], ["O", 0.3668, 0.4483, 0.7287], ["O", 0.1917, 0.8539, 0.7256], ["O", 0.4493, 0.9741, 0.9089], ["O", 0.6759, 0.8331, 0.957], ["Hf", 0.825, 0.0385, 0.754], ["O", 0.9567, 0.2411, 0.7763], ["O", 0.7468, 0.573, 0.9012], ["Ho", 0.642, 0.1557, 0.9262], ["Ho", 0.0436, 0.6111, 0.8178], ["O", 0.6655, 0.9788, 0.7818], ["Ho", 0.6609, 0.5926, 0.8183], ["O", 0.1862, 0.3437, 0.6674], ["Hf", 0.5701, 0.9834, 0.8181], ["O", 0.1692, 0.0874, 0.8243], ["O", 0.9184, 0.7343, 0.7245], ["Hf", 0.0, 0.4262, 0.758], ["O", 0.6722, 0.841, 0.7294], ["O", 0.3844, 0.0424, 0.8485], ["O", 0.1807, 0.8416, 0.6684], ["Hf", 0.8041, 0.8052, 0.6973], ["O", 0.1292, 0.5936, 0.7291], ["O", 0.8216, 0.1643, 0.9569], ["Hf", 0.486, 0.8276, 0.9299], ["O", 0.8411, 0.564, 0.8389], ["Hf", 0.3486, 0.5417, 0.8796], ["Ho", 0.9102, 0.7307, 0.8739], ["Hf", 0.8643, 0.2967, 0.6979], ["O", 0.9511, 0.399, 0.838], ["O", 0.1402, 0.4258, 0.8981], ["Hf", 0.0539, 0.175, 0.8092], ["O", 0.9924, 0.0103, 0.9614], ["Ho", 0.3899, 0.3164, 0.939], ["Hf", 0.7435, 0.3453, 0.8438], ["O", 0.3538, 0.6729, 0.9616], ["Ho", 0.3599, 0.2666, 0.8494], ["O", 0.9297, 0.9887, 0.7224], ["O", 0.6764, 0.9689, 0.9092], ["Hf", 0.6915, 0.6637, 0.93], ["O", 0.2227, 0.3695, 0.958], ["O", 0.4424, 0.9469, 0.7326], ["Ho", 0.0297, 0.6718, 0.6949], ["Hf", 0.3394, 0.0337, 0.7026], ["Hf", 0.9862, 0.2885, 0.8702], ["O", 0.5803, 0.4633, 0.7685], ["O", 0.4373, 0.5058, 0.8426], ["Hf", 0.7745, 0.941, 0.87], ["O", 0.1073, 0.861, 0.9025], ["O", 0.8847, 0.4863, 0.7796], ["O", 0.6659, 0.819, 0.6684], ["Ho", 0.2806, 0.8524, 0.88], ["O", 0.8374, 0.8526, 0.9066], ["O", 0.8732, 0.7251, 0.9574], ["Hf", 0.2759, 0.7738, 0.7542], ["O", 0.3771, 0.1192, 0.7833], ["O", 0.1344, 0.8007, 0.7827], ["O", 0.5335, 0.9805, 0.961], ["O", 0.1722, 0.8117, 0.9628], ["Ho", 0.04, 0.8995, 0.7545], ["O", 0.0254, 0.4949, 0.9588], ["Hf", 0.8471, 0.019, 0.9359], ["O", 0.2097, 0.0978, 0.7281], ["O", 0.9599, 0.01, 0.781], ["O", 0.8129, 0.1587, 0.6662], ["O", 0.7505, 0.1528, 0.7308], ["Hf", 0.1868, 0.5187, 0.9393], ["O", 0.3957, 0.6957, 0.7315], ["O", 0.9854, 0.4747, 0.6691], ["O", 0.6586, 0.1889, 0.8127], ["Hf", 0.3067, 0.5164, 0.811], ["O", 0.267, 0.1055, 0.9578], ["Hf", 0.5279, 0.6266, 0.7458], ["O", 0.8474, 0.676, 0.6685], ["O", 0.8516, 0.4443, 0.7231], ["O", 0.0322, 0.3178, 0.7178], ["O", 0.1213, 0.7995, 0.8437], ["O", 0.6632, 0.6103, 0.718], ["Ho", 0.5229, 0.8596, 0.697], ["O", 0.7706, 0.2622, 0.8816], ["O", 0.3001, 0.6866, 0.9063], ["O", 0.1714, 0.5585, 0.784], ["Ho", 0.2424, 0.5082, 0.702], ["O", 0.481, 0.0102, 0.6714], ["O", 0.1584, 0.3248, 0.8437], ["Ho", 0.3702, 0.2782, 0.7552], ["O", 0.4875, 0.2031, 0.7251], ["O", 0.4891, 0.6355, 0.7899], ["Hf", 0.2567, 0.9679, 0.8137], ["O", 0.8909, 0.1049, 0.8408], ["O", 0.5423, 0.5166, 0.9589], ["Hf", 0.0828, 0.8981, 0.9439], ["O", 0.2951, 0.1426, 0.6704], ["O", 0.5765, 0.3713, 0.8376], ["O", 0.5205, 0.6638, 0.9067], ["O", 0.3558, 0.6776, 0.67], ["O", 0.5891, 0.8896, 0.8526], ["O", 0.2467, 0.3274, 0.7901], ["Hf", 0.7745, 0.5569, 0.7502], ["O", 0.7808, 0.7862, 0.8477], ["O", 0.968, 0.9701, 0.6672], ["O", 0.3908, 0.8865, 0.7952]]}, "definitions": "The barrier for holes is the channel's valence edge less the insulator's, and that for electrons is the insulator's conduction edge less the channel's. By our own rule, the glass's valence edge passes over one filled level for every 20 anions, which in oxides usually puts it 0.2 to 0.7 eV under the highest, and with nitrogen can put it further. Its conduction edge passes over up to as many empty levels that are spread over fewer than ten atoms.", "run_times": ["r²SCAN and HSE06 on the channel's crystal in our DFT code (4 atoms): 11 s on 16 vCPUs (Intel Xeon).", "melt, quench and vibrations of the glass with PET-MAD, 6 runs (98 atoms): 1,258 to 1,694 s each on 4 vCPUs (AMD EPYC).", "r²SCAN relaxation of the glass in our DFT code, 6 runs (98 atoms): 196 to 528 s each on 16 vCPUs (AMD EPYC, Intel Xeon).", "levels of the glass in our DFT code, once with HSE06 and twice with dielectric-dependent PBE0, 6 runs (98 atoms): 441 to 829 s each on 16 vCPUs (AMD EPYC, Intel Xeon).", "melt and quench of the insulator on the channel with PET-MAD, 10 runs (275 atoms): 1,005 to 2,086 s each on 16 vCPUs (AMD EPYC, Intel Xeon).", "r²SCAN relaxation of the stack in our DFT code, 10 runs (365 atoms): 457 to 1,437 s each on 16 vCPUs (Intel Xeon)."]}